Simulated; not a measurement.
{"material": "Ta on GaSb(001)", "family": "semiconductors under one contact", "design": {"semiconductor": "GaSb", "face": "(001)", "contact": "Ta"}, "name": "Ta on GaSb(001)", "semiconductor": "GaSb", "semiconductor_face": "(001)", "contact": "Ta", "contact_structure": "bcc", "contact_space_group": "Im-3m", "spin": "none, so any magnetic order is left out", "terminating_element": null, "segregated_element": null, "method": "Periodic cells of alternating semiconductor and contact, each with two interfaces and its own orientation of the contact, which takes the strain. The learned potential PET-MAD chose each cell's endings and arrangement. Our DFT code then relaxed all but the semiconductor's middle in r²SCAN (PAW, 480 eV). A barrier joins r²SCAN's Fermi level to the bulk's HSE06 band edges through the electrostatic potential in that middle, with spin–orbit coupling in the valence edge. It and the interface energy are means of the cell's two interfaces. The interface energy is against the bulk semiconductor and the strained contact, whose strain energy is the learned potential's, at the chemical potentials given, which are in the middle of any range that is left free, and against the pure element for any added atoms. That with no reservoir has each cell at the potentials that favour it least, of those that the two crystals allow. A relaxation has settled once its forces are under 0.12 eV/Å and the next step promises under 0.03 eV, or once they are under 0.35 eV/Å and two steps have gained under 0.03 eV.", "check_against_measurements": {"summary": "The calculated electron barriers were compared with 84 published values, for cleanly laid metals and a few silicides on 16 semiconductors, and their difference between two semiconductors under one contact was 0.42 eV off (root mean square), or 0.38 eV without two partly finished cases. Diamond, SiC, GaN and ZnO were then set aside, as their barriers had been 0.6 to 1.2 eV off in separate checks of changing the contact, and on the other eleven it was 0.30 eV off, against 0.58 eV for predicting none, with barriers that were 0.16 eV too low on average, and nearly 0.4 eV on ZnS, ZnTe and CdTe. The difference between two contacts on one III–V crystal was worse than predicting none, and so was that between two nitrides or other such compounds on Si or Ge. On Ge, counting a later comparison, six of the seven contacts that were calculated under 0.35 eV measure 0.49 to 0.60. The ordered alloys, InAs, GaSb, AlSb, AlP, BP, BAs, BeTe, CdSe, the polar faces of CdS, compound contacts on any of these but Si and Ge, hole barriers, interface energies and the effect of changing the face are unchecked.", "properties": {"electron barrier": {"bar": "missed, with an error in a change of 0.42 eV, against a bar of 0.40 and 1.50 for predicting no change, once two partly finished cases are counted", "least_change_taken_as_resolved": "0.45 eV"}}, "failed": {"a barrier's change between two contacts on one III–V crystal": "an error in a change of 0.22 eV, against a bar of 0.40 and 0.17 for predicting no change", "a barrier's change between two nitrides or other such compounds on Si or Ge": "an error in a change of 0.36 eV, against a bar of 0.40 and 0.26 for predicting no change"}}, "notes": ["every interface is clean and at 0 K; the search lets the outer 3 to 4 Å of each crystal mix, which for a reactive metal can take up most or all of the contact, as that may be only 11 Å thick", "the search is short and can miss the lowest arrangement, and the barriers have no image lowering or band bending", "the k-mesh is shifted to leave out the zone's centre, so states at a band's very edge aren't sampled; a negative barrier means that the Fermi level lies in the band, and its size is rough", "VASP supplied the band edges' small steps from the k-mesh to the true extrema, and the spin–orbit shift"], "caution": "Some of these results are doubtful; see the notes after them.", "electron_barrier_eV": 0.48, "hole_barrier_eV": 0.06, "hse06_band_gap_eV": 0.54, "interface_energy_J_per_m2": 0.76, "interface_energy_with_no_reservoir_J_per_m2": 0.82, "values_are": "means over the cells", "cells_without_a_result": 0, "barrier_standard_error_eV": 0.07, "barrier_standard_error_is": "from the 0.14 eV by which such a contact's cells usually scatter", "chemical_potentials_against_the_elements_eV": {"Ga": -0.23, "Sb": -0.23, "Ta": 0.0}, "cells": [{"contact_face": "(100)", "contact_strains_percent": [3.7, 3.7], "area_angstrom2": 94.0, "formula": "Ga42Sb40Ta64", "electron_barrier_eV": 0.52, "hole_barrier_eV": 0.02, "interface_energy_J_per_m2": 0.54, "k_mesh": [4, 4, 1], "largest_force_eV_per_angstrom": 0.037, "relaxation_settled": true, "thickest_mixed_layer_angstrom": 0.0, "contact_atoms": 64, "contact_atoms_over_3.6_angstrom_from_the_semiconductors": 32, "structure_from_the_learned_potential": {"lattice_angstrom": [[4.336, 8.672, 0.0], [-8.672, 4.336, 0.0], [-0.223, -5.151, 36.591]], "species": ["Ta", "Ta", "Ta", "Ta", "Ta", "Ta", "Ta", "Ta", "Ta", "Ta", "Ta", "Ta", "Ta", "Ta", "Ta", "Ta", "Ta", "Ta", "Ta", "Ta", "Ta", "Ta", "Ta", "Ta", "Ga", "Ga", "Ga", "Ga", "Sb", "Sb", "Sb", "Sb", "Sb", "Ga", "Ga", "Ga", "Ga", "Ga", "Sb", "Sb", "Sb", "Sb", "Sb", "Ga", "Ga", "Ga", "Ga", "Ga", "Sb", "Sb", "Sb", "Sb", "Sb", "Ga", "Ga", "Ga", "Ga", "Ga", "Sb", "Sb", "Sb", "Sb", "Sb", "Ga", "Ga", "Ga", "Ga", "Ga", "Sb", "Sb", "Sb", "Sb", "Sb", "Ga", "Ga", "Ga", "Ga", "Ga", "Sb", "Sb", "Sb", "Sb", "Sb", "Ga", "Ga", "Ga", "Ga", "Ga", "Sb", "Sb", "Sb", "Sb", "Sb", "Ga", "Ga", "Ga", "Ga", "Ga", "Sb", "Sb", "Sb", "Sb", "Sb", "Ga", "Ga", "Ga", "Ta", "Ta", "Ta", "Ta", "Ta", "Ta", "Ta", "Ta", "Ta", "Ta", "Ta", "Ta", "Ta", "Ta", "Ta", "Ta", "Ta", "Ta", "Ta", "Ta", "Ta", "Ta", "Ta", "Ta", "Ta", "Ta", "Ta", "Ta", "Ta", "Ta", "Ta", "Ta", "Ta", "Ta", "Ta", "Ta", "Ta", "Ta", "Ta", "Ta"], "cartesian_positions_angstrom": [[-4.663, 9.024, -15.403], [0.755, 3.605, -15.385], [-6.811, 4.692, -15.407], [-3.559, 5.776, -15.384], [-1.399, 10.118, -15.379], [-0.344, 6.874, -15.385], [2.913, 7.96, -15.411], [-2.489, 2.533, -15.365], [-3.573, 11.185, -13.839], [1.821, 5.756, -13.836], [-0.304, 1.44, -13.821], [-5.732, 6.853, -13.818], [-1.389, 4.687, -13.787], [-4.625, 3.617, -13.788], [-2.525, 7.976, -13.783], [0.73, 9.062, -13.741], [2.913, 7.955, -12.395], [-6.804, 4.628, -12.298], [-0.392, 6.913, -12.288], [-3.508, 5.784, -12.234], [-2.454, 2.508, -12.219], [-1.431, 10.163, -12.23], [0.818, 3.564, -12.215], [-4.727, 9.042, -12.221], [-5.673, 6.721, -11.125], [1.785, 5.986, -11.104], [-3.679, 11.208, -11.074], [0.751, 8.986, -10.902], [-1.294, 4.715, -10.754], [-0.291, 1.3, -10.719], [-4.631, 3.62, -10.635], [-2.515, 8.041, -10.642], [2.025, 4.062, -9.355], [-4.146, 8.638, -8.456], [0.83, 8.687, -8.413], [3.351, 8.763, -8.244], [-3.635, 4.219, -8.15], [-1.113, 4.38, -8.068], [0.012, 10.717, -6.866], [-4.316, 6.461, -6.902], [-4.286, 10.899, -7.001], [-0.043, 2.208, -6.906], [-0.015, 6.562, -6.97], [2.168, 6.504, -5.366], [-2.168, 2.168, -5.366], [-2.168, 6.504, -5.366], [-2.168, 10.84, -5.366], [-6.504, 6.504, -5.366], [2.168, 8.672, -3.833], [-2.168, 4.336, -3.833], [-2.168, 8.672, -3.833], [-6.504, 4.336, -3.833], [-6.504, 8.672, -3.833], [-4.336, 8.672, -2.3], [0.0, 0.0, -2.3], [0.0, 4.336, -2.3], [0.0, 8.672, -2.3], [-4.336, 4.336, -2.3], [-4.336, 10.84, -0.766], [0.0, 2.168, -0.766], [0.0, 6.504, -0.766], [0.0, 10.84, -0.766], [-4.336, 6.504, -0.766], [-2.168, 6.504, 0.766], [-2.168, 10.84, 0.766], [-6.504, 6.504, 0.766], [2.168, 6.504, 0.766], [-2.168, 2.168, 0.766], [-2.168, 8.672, 2.3], [-6.504, 4.336, 2.3], [-6.504, 8.672, 2.3], [2.168, 8.672, 2.3], [-2.168, 4.336, 2.3], [0.0, 4.336, 3.833], [0.0, 8.672, 3.833], [-4.336, 4.336, 3.833], [-4.336, 8.672, 3.833], [0.0, 0.0, 3.833], [0.0, 6.504, 5.366], [0.0, 10.84, 5.366], [-4.336, 6.504, 5.366], [-4.336, 10.84, 5.366], [0.0, 2.168, 5.366], [-6.487, 6.584, 6.914], [2.156, 6.436, 6.924], [-2.114, 2.14, 6.867], [-2.169, 6.513, 6.948], [-2.233, 10.847, 6.9], [-6.632, 4.388, 8.381], [2.292, 8.641, 8.392], [-2.058, 4.274, 8.449], [-2.274, 8.71, 8.535], [-6.462, 8.672, 8.594], [0.054, 9.642, 9.316], [-4.381, 3.432, 9.325], [0.042, 3.593, 10.162], [-0.001, 0.061, 10.192], [-4.326, 9.257, 10.311], [1.618, 6.133, 11.767], [-5.979, 7.03, 11.805], [-4.925, 3.839, 11.876], [-1.728, 5.092, 11.89], [0.545, 9.329, 11.882], [-0.558, 1.784, 12.009], [-3.773, 11.372, 12.015], [-2.667, 8.204, 12.179], [-4.887, 9.256, 13.204], [0.53, 3.939, 13.209], [2.74, 8.234, 13.275], [-7.083, 4.927, 13.303], [-2.717, 2.842, 13.372], [-0.534, 7.16, 13.386], [-3.842, 6.049, 13.411], [-1.625, 10.367, 13.42], [-0.54, 1.736, 14.797], [1.638, 6.055, 14.81], [-3.819, 11.452, 14.81], [-5.997, 7.14, 14.845], [-4.898, 3.884, 14.893], [-1.624, 4.984, 14.896], [0.563, 9.308, 14.905], [-2.732, 8.21, 14.92], [2.715, 8.217, 16.43], [-7.072, 4.974, 16.44], [0.542, 3.888, 16.429], [-2.702, 2.802, 16.45], [-4.905, 9.305, 16.444], [-1.638, 10.39, 16.461], [-3.819, 6.051, 16.467], [-0.528, 7.13, 16.463], [-3.811, 11.475, 18.03], [-2.72, 8.223, 18.04], [0.548, 9.303, 18.044], [1.626, 6.05, 18.038], [-5.983, 7.143, 18.043], [-4.89, 3.884, 18.045], [-1.622, 4.964, 18.044], [-0.546, 1.718, 18.032], [2.705, 8.218, 19.611], [-4.889, 9.31, 19.607], [-1.63, 10.387, 19.609], [-0.534, 7.132, 19.609], [0.531, 3.89, 19.614], [-7.065, 4.967, 19.607], [-3.799, 6.051, 19.605], [-2.71, 2.798, 19.607]]}, "structure_relaxed_in_r2scan": {"lattice_angstrom": [[4.336, 8.672, 0.0], [-8.672, 4.336, 0.0], [-0.236, -5.138, 36.587]], "species": ["Ta", "Ta", "Ta", "Ta", "Ta", "Ta", "Ta", "Ta", "Ta", "Ta", "Ta", "Ta", "Ta", "Ta", "Ta", "Ta", "Ta", "Ta", "Ta", "Ta", "Ta", "Ta", "Ta", "Ta", "Ga", "Ga", "Ga", "Ga", "Sb", "Sb", "Sb", "Sb", "Sb", "Ga", "Ga", "Ga", "Ga", "Ga", "Sb", "Sb", "Sb", "Sb", "Sb", "Ga", "Ga", "Ga", "Ga", "Ga", "Sb", "Sb", "Sb", "Sb", "Sb", "Ga", "Ga", "Ga", "Ga", "Ga", "Sb", "Sb", "Sb", "Sb", "Sb", "Ga", "Ga", "Ga", "Ga", "Ga", "Sb", "Sb", "Sb", "Sb", "Sb", "Ga", "Ga", "Ga", "Ga", "Ga", "Sb", "Sb", "Sb", "Sb", "Sb", "Ga", "Ga", "Ga", "Ga", "Ga", "Sb", "Sb", "Sb", "Sb", "Sb", "Ga", "Ga", "Ga", "Ga", "Ga", "Sb", "Sb", "Sb", "Sb", "Sb", "Ga", "Ga", "Ga", "Ta", "Ta", "Ta", "Ta", "Ta", "Ta", "Ta", "Ta", "Ta", "Ta", "Ta", "Ta", "Ta", "Ta", "Ta", "Ta", "Ta", "Ta", "Ta", "Ta", "Ta", "Ta", "Ta", "Ta", "Ta", "Ta", "Ta", "Ta", "Ta", "Ta", "Ta", "Ta", "Ta", "Ta", "Ta", "Ta", "Ta", "Ta", "Ta", "Ta"], "cartesian_positions_angstrom": [[-4.673, 9.012, -15.406], [0.75, 3.595, -15.38], [-6.814, 4.685, -15.434], [-3.555, 5.765, -15.398], [-1.401, 10.108, -15.394], [-0.352, 6.864, -15.408], [2.9, 7.958, -15.424], [-2.498, 2.526, -15.357], [-3.581, 11.176, -13.887], [1.828, 5.757, -13.849], [-0.323, 1.435, -13.834], [-5.741, 6.841, -13.825], [-1.382, 4.666, -13.807], [-4.636, 3.598, -13.798], [-2.526, 7.98, -13.798], [0.721, 9.049, -13.781], [2.9, 7.951, -12.457], [-6.814, 4.632, -12.365], [-0.379, 6.891, -12.336], [-3.497, 5.776, -12.288], [-2.46, 2.497, -12.213], [-1.433, 10.151, -12.245], [0.835, 3.558, -12.259], [-4.74, 9.03, -12.28], [-5.655, 6.678, -11.068], [1.823, 6.036, -11.046], [-3.71, 11.202, -11.118], [0.757, 8.952, -10.918], [-1.264, 4.708, -10.781], [-0.284, 1.244, -10.746], [-4.671, 3.634, -10.67], [-2.539, 8.031, -10.667], [2.08, 4.085, -9.376], [-4.12, 8.633, -8.438], [0.806, 8.682, -8.457], [3.333, 8.764, -8.178], [-3.655, 4.204, -8.092], [-1.153, 4.39, -8.046], [-0.006, 10.681, -6.868], [-4.327, 6.464, -6.89], [-4.269, 10.901, -6.993], [-0.027, 2.232, -6.917], [-0.02, 6.56, -6.98], [2.168, 6.504, -5.366], [-2.168, 2.168, -5.366], [-2.168, 6.504, -5.366], [-2.168, 10.84, -5.366], [-6.504, 6.504, -5.366], [2.168, 8.672, -3.833], [-2.168, 4.336, -3.833], [-2.168, 8.672, -3.833], [-6.504, 4.336, -3.833], [-6.504, 8.672, -3.833], [-4.336, 8.672, -2.3], [0.0, 0.0, -2.3], [0.0, 4.336, -2.3], [0.0, 8.672, -2.3], [-4.336, 4.336, -2.3], [-4.336, 10.84, -0.766], [0.0, 2.168, -0.766], [0.0, 6.504, -0.766], [0.0, 10.84, -0.766], [-4.336, 6.504, -0.766], [-2.168, 6.504, 0.766], [-2.168, 10.84, 0.766], [-6.504, 6.504, 0.766], [2.168, 6.504, 0.766], [-2.168, 2.168, 0.766], [-2.168, 8.672, 2.3], [-6.504, 4.336, 2.3], [-6.504, 8.672, 2.3], [2.168, 8.672, 2.3], [-2.168, 4.336, 2.3], [0.0, 4.336, 3.833], [0.0, 8.672, 3.833], [-4.336, 4.336, 3.833], [-4.336, 8.672, 3.833], [0.0, 0.0, 3.833], [0.0, 6.504, 5.366], [0.0, 10.84, 5.366], [-4.336, 6.504, 5.366], [-4.336, 10.84, 5.366], [0.0, 2.168, 5.366], [-6.48, 6.605, 6.914], [2.153, 6.434, 6.913], [-2.121, 2.14, 6.862], [-2.168, 6.508, 6.947], [-2.227, 10.834, 6.907], [-6.625, 4.404, 8.373], [2.274, 8.629, 8.387], [-2.063, 4.274, 8.448], [-2.27, 8.692, 8.544], [-6.457, 8.697, 8.615], [0.044, 9.634, 9.317], [-4.386, 3.435, 9.315], [0.033, 3.582, 10.152], [0.002, -0.02, 10.134], [-4.296, 9.315, 10.319], [1.656, 6.136, 11.792], [-6.012, 7.04, 11.816], [-4.959, 3.834, 11.898], [-1.719, 5.136, 11.875], [0.537, 9.334, 11.904], [-0.564, 1.766, 11.944], [-3.786, 11.343, 11.959], [-2.685, 8.201, 12.164], [-4.902, 9.247, 13.302], [0.509, 3.926, 13.259], [2.73, 8.256, 13.346], [-7.108, 4.922, 13.37], [-2.712, 2.841, 13.392], [-0.546, 7.177, 13.427], [-3.852, 6.041, 13.442], [-1.643, 10.364, 13.446], [-0.554, 1.735, 14.827], [1.621, 6.057, 14.84], [-3.834, 11.45, 14.836], [-6.011, 7.135, 14.861], [-4.913, 3.878, 14.915], [-1.634, 4.992, 14.9], [0.548, 9.311, 14.912], [-2.747, 8.209, 14.943], [2.709, 8.228, 16.451], [-7.089, 4.963, 16.449], [0.527, 3.891, 16.436], [-2.713, 2.805, 16.459], [-4.92, 9.3, 16.456], [-1.649, 10.398, 16.472], [-3.831, 6.046, 16.482], [-0.544, 7.139, 16.484], [-3.824, 11.474, 18.045], [-2.732, 8.224, 18.052], [0.539, 9.304, 18.071], [1.608, 6.05, 18.034], [-6.001, 7.146, 18.043], [-4.904, 3.89, 18.061], [-1.629, 4.968, 18.057], [-0.56, 1.724, 18.045], [2.695, 8.216, 19.583], [-4.901, 9.318, 19.574], [-1.648, 10.394, 19.608], [-0.549, 7.132, 19.589], [0.511, 3.894, 19.598], [-7.077, 4.973, 19.58], [-3.819, 6.051, 19.583], [-2.726, 2.806, 19.58]]}}, {"contact_face": "(110)", "contact_strains_percent": [3.7, -2.2], "area_angstrom2": 94.0, "formula": "Ga40Sb44Ta73", "electron_barrier_eV": 0.4, "hole_barrier_eV": 0.13, "interface_energy_J_per_m2": 0.77, "rough_electron_barriers_at_the_semiconductors_upper_and_lower_faces_from_the_field_in_its_middle_eV": [0.35, 0.46], "k_mesh": [4, 4, 1], "largest_force_eV_per_angstrom": 0.082, "relaxation_settled": true, "thickest_mixed_layer_angstrom": 0.4, "contact_atoms": 73, "contact_atoms_over_3.6_angstrom_from_the_semiconductors": 44, "structure_from_the_learned_potential": {"lattice_angstrom": [[4.336, 8.672, 0.0], [-8.672, 4.336, 0.0], [-5.506, -2.656, 39.363]], "species": ["Ta", "Ta", "Ta", "Ta", "Ta", "Ta", "Ta", "Ta", "Ta", "Ta", "Ta", "Ta", "Ta", "Ta", "Ta", "Ta", "Ta", "Ta", "Ta", "Ta", "Ta", "Ta", "Ta", "Ta", "Ga", "Ga", "Ga", "Ga", "Sb", "Sb", "Ta", "Sb", "Sb", "Sb", "Ta", "Sb", "Sb", "Sb", "Sb", "Ga", "Ga", "Ga", "Ga", "Ga", "Ga", "Sb", "Sb", "Sb", "Sb", "Sb", "Ga", "Ga", "Ga", "Ga", "Ga", "Sb", "Sb", "Sb", "Sb", "Sb", "Ga", "Ga", "Ga", "Ga", "Ga", "Sb", "Sb", "Sb", "Sb", "Sb", "Ga", "Ga", "Ga", "Ga", "Ga", "Sb", "Sb", "Sb", "Sb", "Sb", "Ga", "Ga", "Ga", "Ga", "Ga", "Sb", "Sb", "Sb", "Sb", "Sb", "Ga", "Ga", "Ga", "Ga", "Ga", "Sb", "Sb", "Sb", "Sb", "Sb", "Sb", "Ga", "Sb", "Sb", "Sb", "Ga", "Ga", "Ga", "Ga", "Ta", "Ta", "Ta", "Ta", "Ta", "Ta", "Ta", "Sb", "Ta", "Ta", "Ta", "Ta", "Ta", "Ta", "Ta", "Ta", "Ta", "Ta", "Ta", "Ta", "Ta", "Ta", "Ta", "Ta", "Ta", "Ta", "Ta", "Ta", "Ta", "Ta", "Ta", "Ta", "Ta", "Ta", "Ta", "Ta", "Ta", "Ta", "Ta", "Ta", "Ta", "Ta", "Ta", "Ta", "Ta", "Ta", "Ta", "Ta"], "cartesian_positions_angstrom": [[-5.967, 6.122, -16.843], [2.316, 4.694, -16.857], [-0.253, 3.252, -16.834], [-2.769, 1.81, -16.777], [-0.616, 6.144, -16.786], [0.132, 0.35, -16.784], [1.907, 7.596, -16.787], [-3.464, 7.587, -16.761], [-3.83, 10.474, -16.754], [-5.663, 3.238, -16.74], [-3.134, 4.689, -16.737], [-0.956, 9.033, -16.718], [-7.392, 6.877, -14.656], [0.885, 5.417, -14.604], [-4.944, 8.319, -14.495], [3.363, 6.876, -14.495], [-4.204, 2.554, -14.474], [-1.343, 1.082, -14.495], [-4.598, 5.47, -14.442], [-1.59, 3.935, -14.448], [-7.136, 4.024, -14.43], [-2.007, 6.826, -14.425], [0.476, 8.349, -14.386], [-2.435, 9.759, -14.378], [-5.314, 3.787, -12.337], [-2.916, 4.959, -12.337], [2.384, 5.101, -12.358], [2.308, 8.106, -12.327], [-0.065, 2.487, -12.292], [-0.205, 6.296, -12.173], [-6.023, 6.472, -12.118], [-3.508, 7.655, -12.114], [-3.826, 11.05, -12.085], [-0.776, 9.628, -12.043], [-2.708, 2.203, -12.004], [-6.422, 4.63, -9.999], [-6.421, 8.314, -9.927], [-2.324, 4.04, -9.869], [2.116, 9.029, -9.866], [-2.186, 8.639, -9.822], [-0.008, 4.315, -8.539], [-0.09, 8.567, -8.488], [0.008, 0.043, -8.489], [-4.268, 8.756, -8.482], [-4.402, 4.36, -8.311], [-0.028, 10.78, -6.902], [-4.321, 6.58, -6.878], [-4.335, 10.891, -6.924], [0.011, 2.186, -6.911], [0.005, 6.445, -6.921], [2.168, 6.504, -5.366], [-2.168, 2.168, -5.366], [-2.168, 6.504, -5.366], [-2.168, 10.84, -5.366], [-6.504, 6.504, -5.366], [2.168, 8.672, -3.833], [-2.168, 4.336, -3.833], [-2.168, 8.672, -3.833], [-6.504, 4.336, -3.833], [-6.504, 8.672, -3.833], [-4.336, 8.672, -2.3], [0.0, 0.0, -2.3], [0.0, 4.336, -2.3], [0.0, 8.672, -2.3], [-4.336, 4.336, -2.3], [-4.336, 10.84, -0.766], [0.0, 2.168, -0.766], [0.0, 6.504, -0.766], [0.0, 10.84, -0.766], [-4.336, 6.504, -0.766], [-2.168, 6.504, 0.766], [-2.168, 10.84, 0.766], [-6.504, 6.504, 0.766], [2.168, 6.504, 0.766], [-2.168, 2.168, 0.766], [-2.168, 8.672, 2.3], [-6.504, 4.336, 2.3], [-6.504, 8.672, 2.3], [2.168, 8.672, 2.3], [-2.168, 4.336, 2.3], [0.0, 4.336, 3.833], [0.0, 8.672, 3.833], [-4.336, 4.336, 3.833], [-4.336, 8.672, 3.833], [0.0, 0.0, 3.833], [0.0, 6.504, 5.366], [0.0, 10.84, 5.366], [-4.336, 6.504, 5.366], [-4.336, 10.84, 5.366], [0.0, 2.168, 5.366], [-6.5, 6.492, 6.911], [2.214, 6.532, 6.958], [-2.13, 2.301, 6.961], [-2.19, 6.35, 6.933], [-2.203, 10.822, 6.932], [-7.256, 4.34, 8.341], [-5.713, 8.63, 8.34], [-2.792, 8.582, 8.309], [2.797, 8.768, 8.354], [-2.817, 4.34, 8.505], [-0.515, 10.618, 10.853], [-1.637, 4.735, 10.901], [0.732, 6.454, 10.904], [-4.697, 5.686, 10.959], [0.383, 2.742, 10.95], [2.069, 9.019, 10.934], [-2.39, 8.436, 10.948], [-7.296, 4.431, 10.981], [-5.66, 8.359, 10.984], [-0.316, 0.639, 13.106], [-3.962, 7.826, 13.105], [-5.981, 3.541, 13.134], [-6.477, 6.403, 13.154], [-1.049, 6.465, 13.19], [-3.182, 1.972, 13.187], [1.782, 4.913, 13.208], [-4.287, 10.747, 13.253], [-3.445, 4.894, 13.263], [1.521, 7.801, 13.285], [-1.427, 9.286, 13.277], [-0.779, 3.535, 13.331], [-7.535, 4.224, 15.489], [-4.666, 2.764, 15.49], [-2.505, 7.134, 15.509], [-5.024, 5.664, 15.497], [-1.735, 1.301, 15.507], [0.413, 5.669, 15.52], [-5.376, 8.538, 15.519], [0.792, 2.756, 15.519], [0.047, 8.553, 15.545], [-2.821, 9.996, 15.603], [2.914, 7.104, 15.619], [-2.134, 4.22, 15.612], [-0.665, 3.477, 17.899], [1.48, 7.829, 17.905], [-1.046, 6.367, 17.886], [-3.586, 4.94, 17.888], [-3.204, 2.052, 17.873], [-1.394, 9.262, 17.901], [-3.938, 7.822, 17.873], [-6.457, 6.376, 17.864], [-6.106, 3.493, 17.86], [-4.29, 10.709, 17.873], [1.855, 4.925, 17.88], [-0.302, 0.592, 17.864], [-2.123, 4.202, 20.234], [0.041, 8.542, 20.203], [-2.496, 7.09, 20.235], [-5.032, 5.658, 20.23], [-4.665, 2.771, 20.208], [-2.866, 9.989, 20.227], [-5.385, 8.538, 20.243], [0.779, 2.754, 20.245], [-7.548, 4.208, 20.238], [2.951, 7.083, 20.234], [0.412, 5.639, 20.234], [-1.743, 1.31, 20.214]]}, "structure_relaxed_in_r2scan": {"lattice_angstrom": [[4.336, 8.672, 0.0], [-8.672, 4.336, 0.0], [-5.528, -2.579, 39.301]], "species": ["Ta", "Ta", "Ta", "Ta", "Ta", "Ta", "Ta", "Ta", "Ta", "Ta", "Ta", "Ta", "Ta", "Ta", "Ta", "Ta", "Ta", "Ta", "Ta", "Ta", "Ta", "Ta", "Ta", "Ta", "Ga", "Ga", "Ga", "Ga", "Sb", "Sb", "Ta", "Sb", "Sb", "Sb", "Ta", "Sb", "Sb", "Sb", "Sb", "Ga", "Ga", "Ga", "Ga", "Ga", "Ga", "Sb", "Sb", "Sb", "Sb", "Sb", "Ga", "Ga", "Ga", "Ga", "Ga", "Sb", "Sb", "Sb", "Sb", "Sb", "Ga", "Ga", "Ga", "Ga", "Ga", "Sb", "Sb", "Sb", "Sb", "Sb", "Ga", "Ga", "Ga", "Ga", "Ga", "Sb", "Sb", "Sb", "Sb", "Sb", "Ga", "Ga", "Ga", "Ga", "Ga", "Sb", "Sb", "Sb", "Sb", "Sb", "Ga", "Ga", "Ga", "Ga", "Ga", "Sb", "Sb", "Sb", "Sb", "Sb", "Sb", "Ga", "Sb", "Sb", "Sb", "Ga", "Ga", "Ga", "Ga", "Ta", "Ta", "Ta", "Ta", "Ta", "Ta", "Ta", "Sb", "Ta", "Ta", "Ta", "Ta", "Ta", "Ta", "Ta", "Ta", "Ta", "Ta", "Ta", "Ta", "Ta", "Ta", "Ta", "Ta", "Ta", "Ta", "Ta", "Ta", "Ta", "Ta", "Ta", "Ta", "Ta", "Ta", "Ta", "Ta", "Ta", "Ta", "Ta", "Ta", "Ta", "Ta", "Ta", "Ta", "Ta", "Ta", "Ta", "Ta"], "cartesian_positions_angstrom": [[-5.978, 6.092, -16.834], [2.292, 4.664, -16.854], [-0.265, 3.231, -16.83], [-2.796, 1.785, -16.785], [-0.63, 6.118, -16.8], [0.12, 0.32, -16.802], [1.888, 7.565, -16.786], [-3.475, 7.551, -16.774], [-3.858, 10.443, -16.774], [-5.682, 3.216, -16.742], [-3.144, 4.663, -16.753], [-0.988, 9.004, -16.722], [-7.426, 6.827, -14.643], [0.892, 5.387, -14.618], [-4.979, 8.274, -14.505], [3.328, 6.861, -14.505], [-4.244, 2.54, -14.463], [-1.364, 1.056, -14.49], [-4.607, 5.438, -14.43], [-1.605, 3.908, -14.433], [-7.167, 4.014, -14.436], [-2.0, 6.787, -14.474], [0.457, 8.326, -14.4], [-2.461, 9.731, -14.395], [-5.35, 3.754, -12.295], [-2.906, 4.986, -12.326], [2.378, 5.121, -12.353], [2.294, 8.12, -12.33], [-0.099, 2.449, -12.266], [-0.188, 6.299, -12.182], [-6.056, 6.495, -12.16], [-3.496, 7.627, -12.148], [-3.879, 11.016, -12.069], [-0.797, 9.605, -12.086], [-2.721, 2.247, -11.991], [-6.396, 4.689, -9.977], [-6.416, 8.36, -9.958], [-2.316, 4.103, -9.867], [2.117, 8.964, -9.9], [-2.178, 8.582, -9.785], [0.007, 4.332, -8.53], [-0.076, 8.588, -8.466], [0.014, 0.043, -8.5], [-4.262, 8.742, -8.47], [-4.385, 4.363, -8.29], [-0.025, 10.784, -6.893], [-4.33, 6.581, -6.869], [-4.332, 10.889, -6.928], [0.011, 2.19, -6.919], [0.008, 6.457, -6.914], [2.168, 6.504, -5.366], [-2.168, 2.168, -5.366], [-2.168, 6.504, -5.366], [-2.168, 10.84, -5.366], [-6.504, 6.504, -5.366], [2.168, 8.672, -3.833], [-2.168, 4.336, -3.833], [-2.168, 8.672, -3.833], [-6.504, 4.336, -3.833], [-6.504, 8.672, -3.833], [-4.336, 8.672, -2.3], [0.0, 0.0, -2.3], [0.0, 4.336, -2.3], [0.0, 8.672, -2.3], [-4.336, 4.336, -2.3], [-4.336, 10.84, -0.766], [0.0, 2.168, -0.766], [0.0, 6.504, -0.766], [0.0, 10.84, -0.766], [-4.336, 6.504, -0.766], [-2.168, 6.504, 0.766], [-2.168, 10.84, 0.766], [-6.504, 6.504, 0.766], [2.168, 6.504, 0.766], [-2.168, 2.168, 0.766], [-2.168, 8.672, 2.3], [-6.504, 4.336, 2.3], [-6.504, 8.672, 2.3], [2.168, 8.672, 2.3], [-2.168, 4.336, 2.3], [0.0, 4.336, 3.833], [0.0, 8.672, 3.833], [-4.336, 4.336, 3.833], [-4.336, 8.672, 3.833], [0.0, 0.0, 3.833], [0.0, 6.504, 5.366], [0.0, 10.84, 5.366], [-4.336, 6.504, 5.366], [-4.336, 10.84, 5.366], [0.0, 2.168, 5.366], [-6.5, 6.491, 6.908], [2.216, 6.516, 6.943], [-2.128, 2.31, 6.942], [-2.181, 6.344, 6.931], [-2.208, 10.814, 6.931], [-7.293, 4.336, 8.332], [-5.698, 8.631, 8.342], [-2.775, 8.571, 8.31], [2.782, 8.753, 8.323], [-2.849, 4.327, 8.484], [-0.6, 10.62, 10.896], [-1.835, 4.667, 10.964], [0.616, 6.524, 10.885], [-4.776, 5.708, 10.989], [0.352, 2.793, 10.946], [2.211, 8.964, 10.931], [-2.322, 8.325, 10.94], [-7.379, 4.443, 10.966], [-5.676, 8.377, 10.966], [-0.348, 0.693, 13.102], [-4.026, 7.854, 13.113], [-6.043, 3.581, 13.13], [-6.525, 6.44, 13.186], [-1.113, 6.508, 13.175], [-3.213, 2.026, 13.17], [1.753, 4.953, 13.17], [-4.329, 10.783, 13.268], [-3.496, 4.905, 13.299], [1.505, 7.837, 13.242], [-1.531, 9.339, 13.257], [-0.831, 3.595, 13.33], [-7.582, 4.257, 15.498], [-4.689, 2.807, 15.514], [-2.536, 7.144, 15.522], [-5.082, 5.7, 15.532], [-1.806, 1.376, 15.529], [0.355, 5.706, 15.528], [-5.427, 8.586, 15.52], [0.754, 2.797, 15.545], [0.001, 8.597, 15.525], [-2.854, 10.025, 15.626], [2.848, 7.167, 15.625], [-2.174, 4.26, 15.599], [-0.706, 3.515, 17.877], [1.439, 7.874, 17.871], [-1.086, 6.43, 17.875], [-3.63, 4.979, 17.864], [-3.251, 2.077, 17.865], [-1.434, 9.312, 17.866], [-3.979, 7.868, 17.858], [-6.5, 6.41, 17.854], [-6.152, 3.538, 17.843], [-4.337, 10.76, 17.848], [1.821, 4.955, 17.856], [-0.354, 0.633, 17.846], [-2.166, 4.255, 20.203], [0.005, 8.57, 20.166], [-2.545, 7.136, 20.202], [-5.066, 5.716, 20.208], [-4.706, 2.826, 20.184], [-2.903, 10.032, 20.184], [-5.425, 8.598, 20.234], [0.74, 2.807, 20.222], [-7.581, 4.255, 20.212], [2.903, 7.131, 20.197], [0.375, 5.669, 20.196], [-1.779, 1.358, 20.192]]}}, {"contact_face": "(100)", "contact_strains_percent": [-2.2, -2.2], "area_angstrom2": 94.0, "formula": "Ga43Sb40Ta73", "electron_barrier_eV": 0.59, "hole_barrier_eV": -0.05, "interface_energy_J_per_m2": 0.91, "k_mesh": [4, 4, 1], "largest_force_eV_per_angstrom": 0.03, "relaxation_settled": true, "thickest_mixed_layer_angstrom": 0.3, "contact_atoms": 73, "contact_atoms_over_3.6_angstrom_from_the_semiconductors": 43, "structure_from_the_learned_potential": {"lattice_angstrom": [[4.336, 8.672, 0.0], [-8.672, 4.336, 0.0], [3.232, 1.05, 38.455]], "species": ["Ta", "Ta", "Ta", "Ta", "Ta", "Ta", "Ta", "Ta", "Ta", "Ta", "Ta", "Ta", "Ta", "Ta", "Ta", "Ta", "Ta", "Ta", "Ga", "Ga", "Sb", "Ga", "Sb", "Ga", "Ga", "Sb", "Sb", "Sb", "Ga", "Ga", "Ga", "Ga", "Ga", "Sb", "Sb", "Sb", "Sb", "Sb", "Ga", "Ga", "Ga", "Ga", "Ga", "Sb", "Sb", "Sb", "Sb", "Sb", "Ga", "Ga", "Ga", "Ga", "Ga", "Sb", "Sb", "Sb", "Sb", "Sb", "Ga", "Ga", "Ga", "Ga", "Ga", "Sb", "Sb", "Sb", "Sb", "Sb", "Ga", "Ga", "Ga", "Ga", "Ga", "Sb", "Sb", "Sb", "Sb", "Sb", "Ga", "Ga", "Ga", "Ga", "Ga", "Sb", "Sb", "Sb", "Sb", "Sb", "Ga", "Ga", "Ga", "Ga", "Ga", "Sb", "Sb", "Sb", "Sb", "Sb", "Ta", "Ga", "Ga", "Ga", "Ta", "Ta", "Ta", "Ta", "Ta", "Ta", "Ta", "Ta", "Ta", "Ta", "Ta", "Ta", "Ta", "Ta", "Ta", "Ta", "Ta", "Ta", "Ta", "Ta", "Ta", "Ta", "Ta", "Ta", "Ta", "Ta", "Ta", "Ta", "Ta", "Ta", "Ta", "Ta", "Ta", "Ta", "Ta", "Ta", "Ta", "Ta", "Ta", "Ta", "Ta", "Ta", "Ta", "Ta", "Ta", "Ta", "Ta", "Ta", "Ta", "Ta", "Ta", "Ta", "Ta", "Ta"], "cartesian_positions_angstrom": [[1.461, 6.339, -14.515], [-1.372, 7.76, -14.389], [2.947, 9.21, -14.384], [-4.312, 9.19, -14.347], [0.018, 3.464, -14.364], [-2.831, 4.853, -14.276], [0.068, 10.673, -14.25], [-2.853, 12.088, -14.247], [-5.735, 6.339, -14.225], [0.858, 8.418, -12.731], [-6.608, 8.704, -12.7], [-2.133, 9.785, -12.656], [-5.197, 11.315, -12.679], [-3.408, 7.051, -12.613], [-0.625, 5.69, -12.631], [-8.029, 5.695, -12.616], [-1.978, 2.664, -12.561], [-4.991, 4.18, -12.507], [-3.025, 11.982, -11.479], [-5.756, 6.613, -11.413], [0.092, 10.517, -11.018], [3.056, 9.108, -10.8], [-4.328, 9.131, -10.799], [0.125, 3.503, -10.805], [-1.31, 7.841, -10.771], [-2.712, 4.877, -10.778], [1.383, 6.476, -10.62], [-6.478, 4.862, -9.59], [-0.332, 8.437, -8.47], [3.982, 8.808, -8.427], [-4.103, 4.384, -8.394], [0.828, 4.24, -8.452], [-5.298, 8.751, -8.244], [0.013, 10.743, -7.007], [-4.31, 6.596, -6.908], [-4.378, 10.91, -6.946], [-0.008, 2.229, -6.849], [0.016, 6.348, -6.898], [2.168, 6.504, -5.366], [-2.168, 2.168, -5.366], [-2.168, 6.504, -5.366], [-2.168, 10.84, -5.366], [-6.504, 6.504, -5.366], [2.168, 8.672, -3.833], [-2.168, 4.336, -3.833], [-2.168, 8.672, -3.833], [-6.504, 4.336, -3.833], [-6.504, 8.672, -3.833], [-4.336, 8.672, -2.3], [0.0, 0.0, -2.3], [0.0, 4.336, -2.3], [0.0, 8.672, -2.3], [-4.336, 4.336, -2.3], [-4.336, 10.84, -0.766], [0.0, 2.168, -0.766], [0.0, 6.504, -0.766], [0.0, 10.84, -0.766], [-4.336, 6.504, -0.766], [-2.168, 6.504, 0.766], [-2.168, 10.84, 0.766], [-6.504, 6.504, 0.766], [2.168, 6.504, 0.766], [-2.168, 2.168, 0.766], [-2.168, 8.672, 2.3], [-6.504, 4.336, 2.3], [-6.504, 8.672, 2.3], [2.168, 8.672, 2.3], [-2.168, 4.336, 2.3], [0.0, 4.336, 3.833], [0.0, 8.672, 3.833], [-4.336, 4.336, 3.833], [-4.336, 8.672, 3.833], [0.0, 0.0, 3.833], [0.0, 6.504, 5.366], [0.0, 10.84, 5.366], [-4.336, 6.504, 5.366], [-4.336, 10.84, 5.366], [0.0, 2.168, 5.366], [-6.457, 6.455, 6.896], [2.167, 6.52, 6.908], [-2.173, 2.2, 6.933], [-2.169, 6.444, 6.931], [-2.205, 10.873, 6.881], [-2.234, 8.686, 8.355], [-6.474, 8.65, 8.389], [2.223, 8.693, 8.462], [-6.514, 4.322, 8.5], [-2.213, 4.317, 8.619], [0.071, 3.327, 9.621], [-0.034, 9.352, 9.651], [-4.407, 3.224, 9.874], [0.001, 0.836, 9.888], [-4.37, 8.872, 9.986], [-4.476, 6.794, 12.022], [-0.497, 8.261, 12.051], [-6.16, 3.49, 12.131], [2.794, 6.672, 12.122], [0.962, 3.754, 12.191], [-3.273, 9.55, 12.342], [-0.418, 0.803, 12.39], [-3.24, 2.283, 12.502], [-1.814, 5.152, 12.581], [-6.76, 5.879, 13.792], [0.408, 6.038, 13.848], [-4.027, 4.479, 13.906], [1.749, 8.762, 13.942], [-5.43, 8.789, 13.942], [-2.483, 7.381, 13.992], [-3.924, 11.692, 14.036], [-1.11, 2.983, 13.979], [-1.059, 10.219, 14.093], [-1.782, 5.202, 15.548], [-0.32, 0.859, 15.541], [1.088, 3.747, 15.544], [-3.258, 9.512, 15.631], [-3.245, 2.306, 15.616], [2.534, 6.637, 15.61], [-4.688, 6.624, 15.597], [-6.109, 3.77, 15.651], [-0.338, 8.063, 15.7], [-3.945, 4.48, 17.296], [-1.062, 3.026, 17.261], [-6.85, 5.93, 17.286], [-1.06, 10.256, 17.338], [1.841, 8.811, 17.31], [-3.961, 11.712, 17.306], [-2.52, 7.34, 17.319], [0.377, 5.899, 17.288], [-5.425, 8.794, 17.284], [-6.11, 3.763, 19.017], [-3.22, 2.315, 19.022], [-0.337, 0.876, 19.0], [-3.238, 9.521, 19.024], [-0.342, 8.073, 19.029], [2.54, 6.634, 19.006], [-4.676, 6.637, 19.018], [-1.783, 5.189, 19.021], [1.097, 3.752, 18.995], [-3.95, 11.707, 20.682], [-1.052, 10.251, 20.722], [1.823, 8.819, 20.704], [-5.405, 8.802, 20.708], [-2.505, 7.349, 20.743], [0.369, 5.913, 20.735], [-6.834, 5.935, 20.709], [-3.934, 4.48, 20.746], [-1.06, 3.047, 20.725], [2.52, 6.641, 22.38], [-3.226, 9.511, 22.416], [-0.35, 8.073, 22.465], [1.096, 3.765, 22.452], [-4.65, 6.64, 22.474], [-1.789, 5.2, 22.527], [-0.338, 0.907, 22.395], [-6.082, 3.756, 22.406], [-3.218, 2.326, 22.468]]}, "structure_relaxed_in_r2scan": {"lattice_angstrom": [[4.336, 8.672, 0.0], [-8.672, 4.336, 0.0], [3.226, 0.932, 38.479]], "species": ["Ta", "Ta", "Ta", "Ta", "Ta", "Ta", "Ta", "Ta", "Ta", "Ta", "Ta", "Ta", "Ta", "Ta", "Ta", "Ta", "Ta", "Ta", "Ga", "Ga", "Sb", "Ga", "Sb", "Ga", "Ga", "Sb", "Sb", "Sb", "Ga", "Ga", "Ga", "Ga", "Ga", "Sb", "Sb", "Sb", "Sb", "Sb", "Ga", "Ga", "Ga", "Ga", "Ga", "Sb", "Sb", "Sb", "Sb", "Sb", "Ga", "Ga", "Ga", "Ga", "Ga", "Sb", "Sb", "Sb", "Sb", "Sb", "Ga", "Ga", "Ga", "Ga", "Ga", "Sb", "Sb", "Sb", "Sb", "Sb", "Ga", "Ga", "Ga", "Ga", "Ga", "Sb", "Sb", "Sb", "Sb", "Sb", "Ga", "Ga", "Ga", "Ga", "Ga", "Sb", "Sb", "Sb", "Sb", "Sb", "Ga", "Ga", "Ga", "Ga", "Ga", "Sb", "Sb", "Sb", "Sb", "Sb", "Ta", "Ga", "Ga", "Ga", "Ta", "Ta", "Ta", "Ta", "Ta", "Ta", "Ta", "Ta", "Ta", "Ta", "Ta", "Ta", "Ta", "Ta", "Ta", "Ta", "Ta", "Ta", "Ta", "Ta", "Ta", "Ta", "Ta", "Ta", "Ta", "Ta", "Ta", "Ta", "Ta", "Ta", "Ta", "Ta", "Ta", "Ta", "Ta", "Ta", "Ta", "Ta", "Ta", "Ta", "Ta", "Ta", "Ta", "Ta", "Ta", "Ta", "Ta", "Ta", "Ta", "Ta", "Ta", "Ta", "Ta", "Ta"], "cartesian_positions_angstrom": [[1.503, 6.385, -14.503], [-1.361, 7.809, -14.416], [3.008, 9.267, -14.384], [-4.266, 9.246, -14.346], [0.066, 3.505, -14.38], [-2.801, 4.917, -14.313], [0.097, 10.719, -14.275], [-2.813, 12.15, -14.273], [-5.702, 6.382, -14.25], [0.888, 8.424, -12.842], [-6.611, 8.74, -12.707], [-2.092, 9.843, -12.719], [-5.146, 11.369, -12.739], [-3.369, 7.058, -12.616], [-0.595, 5.717, -12.663], [-7.988, 5.746, -12.579], [-1.92, 2.728, -12.622], [-4.941, 4.216, -12.521], [-2.995, 11.977, -11.398], [-5.702, 6.664, -11.361], [0.17, 10.501, -11.06], [3.093, 9.103, -10.814], [-4.312, 9.174, -10.823], [0.109, 3.519, -10.732], [-1.23, 7.882, -10.797], [-2.667, 4.896, -10.734], [1.39, 6.541, -10.622], [-6.492, 4.919, -9.566], [-0.474, 8.414, -8.449], [3.93, 8.821, -8.449], [-4.136, 4.391, -8.384], [0.794, 4.194, -8.432], [-5.324, 8.772, -8.239], [0.008, 10.734, -7.013], [-4.306, 6.608, -6.914], [-4.382, 10.92, -6.954], [-0.008, 2.205, -6.834], [0.008, 6.327, -6.905], [2.168, 6.504, -5.366], [-2.168, 2.168, -5.366], [-2.168, 6.504, -5.366], [-2.168, 10.84, -5.366], [-6.504, 6.504, -5.366], [2.168, 8.672, -3.833], [-2.168, 4.336, -3.833], [-2.168, 8.672, -3.833], [-6.504, 4.336, -3.833], [-6.504, 8.672, -3.833], [-4.336, 8.672, -2.3], [0.0, 0.0, -2.3], [0.0, 4.336, -2.3], [0.0, 8.672, -2.3], [-4.336, 4.336, -2.3], [-4.336, 10.84, -0.766], [0.0, 2.168, -0.766], [0.0, 6.504, -0.766], [0.0, 10.84, -0.766], [-4.336, 6.504, -0.766], [-2.168, 6.504, 0.766], [-2.168, 10.84, 0.766], [-6.504, 6.504, 0.766], [2.168, 6.504, 0.766], [-2.168, 2.168, 0.766], [-2.168, 8.672, 2.3], [-6.504, 4.336, 2.3], [-6.504, 8.672, 2.3], [2.168, 8.672, 2.3], [-2.168, 4.336, 2.3], [0.0, 4.336, 3.833], [0.0, 8.672, 3.833], [-4.336, 4.336, 3.833], [-4.336, 8.672, 3.833], [0.0, 0.0, 3.833], [0.0, 6.504, 5.366], [0.0, 10.84, 5.366], [-4.336, 6.504, 5.366], [-4.336, 10.84, 5.366], [0.0, 2.168, 5.366], [-6.454, 6.486, 6.872], [2.167, 6.538, 6.89], [-2.174, 2.224, 6.925], [-2.182, 6.433, 6.953], [-2.21, 10.889, 6.862], [-2.236, 8.715, 8.372], [-6.462, 8.678, 8.382], [2.194, 8.703, 8.44], [-6.561, 4.351, 8.451], [-2.215, 4.325, 8.662], [0.099, 3.324, 9.598], [-0.037, 9.34, 9.691], [-4.483, 3.212, 9.753], [-0.038, 0.829, 9.866], [-4.387, 8.88, 10.016], [-4.425, 6.778, 12.053], [-0.379, 8.228, 12.128], [-6.1, 3.449, 12.139], [2.948, 6.623, 12.025], [0.954, 3.665, 12.227], [-3.171, 9.48, 12.375], [-0.393, 0.73, 12.318], [-3.133, 2.238, 12.653], [-1.729, 4.985, 12.7], [-6.74, 5.807, 13.88], [0.5, 5.996, 13.866], [-3.987, 4.437, 13.966], [1.859, 8.687, 14.019], [-5.397, 8.75, 13.948], [-2.392, 7.286, 13.996], [-3.857, 11.65, 14.078], [-1.001, 2.85, 14.121], [-1.016, 10.177, 14.146], [-1.727, 5.14, 15.644], [-0.27, 0.764, 15.671], [1.162, 3.693, 15.618], [-3.209, 9.44, 15.683], [-3.195, 2.235, 15.7], [2.601, 6.564, 15.673], [-4.632, 6.591, 15.646], [-6.057, 3.707, 15.712], [-0.282, 8.011, 15.732], [-3.901, 4.427, 17.329], [-1.013, 2.965, 17.295], [-6.79, 5.867, 17.327], [-1.012, 10.2, 17.357], [1.878, 8.744, 17.352], [-3.906, 11.64, 17.353], [-2.463, 7.282, 17.332], [0.433, 5.851, 17.335], [-5.374, 8.737, 17.326], [-6.071, 3.697, 19.053], [-3.182, 2.257, 19.056], [-0.294, 0.809, 19.046], [-3.18, 9.463, 19.035], [-0.304, 8.024, 19.059], [2.582, 6.576, 19.045], [-4.631, 6.586, 19.044], [-1.738, 5.127, 19.047], [1.139, 3.691, 19.028], [-3.918, 11.646, 20.72], [-1.016, 10.194, 20.762], [1.851, 8.757, 20.752], [-5.374, 8.74, 20.746], [-2.467, 7.294, 20.781], [0.4, 5.856, 20.777], [-6.785, 5.878, 20.756], [-3.905, 4.426, 20.79], [-1.03, 2.989, 20.761], [2.543, 6.573, 22.411], [-3.185, 9.446, 22.455], [-0.338, 8.017, 22.494], [1.12, 3.703, 22.492], [-4.606, 6.578, 22.506], [-1.76, 5.14, 22.55], [-0.309, 0.857, 22.439], [-6.044, 3.695, 22.458], [-3.194, 2.272, 22.505]]}}, {"contact_face": "(110)", "contact_strains_percent": [1.6, -4.2], "area_angstrom2": 112.8, "formula": "Ga52Sb55Ta90", "electron_barrier_eV": 0.41, "hole_barrier_eV": 0.13, "interface_energy_J_per_m2": 0.82, "rough_electron_barriers_at_the_semiconductors_upper_and_lower_faces_from_the_field_in_its_middle_eV": [0.58, 0.24], "k_mesh": [4, 2, 1], "largest_force_eV_per_angstrom": 0.082, "relaxation_settled": true, "thickest_mixed_layer_angstrom": 0.8, "contact_atoms": 90, "contact_atoms_over_3.6_angstrom_from_the_semiconductors": 56, "structure_from_the_learned_potential": {"lattice_angstrom": [[-8.672, 0.0, 0.0], [-4.336, -13.008, 0.0], [1.023, -2.352, 41.071]], "species": ["Ta", "Ta", "Ta", "Ta", "Ta", "Ta", "Ta", "Ta", "Ta", "Ta", "Ta", "Ta", "Ta", "Ta", "Ta", "Ga", "Ta", "Ta", "Ta", "Ta", "Ta", "Ta", "Ta", "Ta", "Ta", "Ta", "Ta", "Ta", "Ta", "Ta", "Sb", "Ga", "Ga", "Ga", "Ga", "Ga", "Sb", "Sb", "Sb", "Sb", "Sb", "Sb", "Sb", "Sb", "Sb", "Sb", "Sb", "Ga", "Ga", "Ga", "Ga", "Ga", "Ga", "Sb", "Sb", "Sb", "Sb", "Sb", "Sb", "Ga", "Ga", "Ga", "Ga", "Ga", "Ga", "Sb", "Sb", "Sb", "Sb", "Sb", "Sb", "Ga", "Ga", "Ga", "Ga", "Ga", "Ga", "Sb", "Sb", "Sb", "Sb", "Sb", "Sb", "Ga", "Ga", "Ga", "Ga", "Ga", "Ga", "Sb", "Sb", "Sb", "Sb", "Sb", "Sb", "Ga", "Ga", "Ga", "Ga", "Ga", "Ga", "Sb", "Sb", "Sb", "Sb", "Sb", "Sb", "Ga", "Ga", "Ga", "Ga", "Ga", "Ga", "Sb", "Sb", "Sb", "Sb", "Sb", "Sb", "Ga", "Ga", "Ga", "Ga", "Ga", "Ga", "Sb", "Ta", "Ga", "Sb", "Ga", "Sb", "Sb", "Sb", "Sb", "Ga", "Sb", "Ga", "Ta", "Ta", "Ta", "Ta", "Ta", "Ta", "Ta", "Ta", "Ta", "Ta", "Ta", "Ta", "Ta", "Ta", "Ta", "Ta", "Ta", "Ta", "Ta", "Ta", "Ta", "Ta", "Ta", "Ta", "Ta", "Ta", "Ta", "Ta", "Ta", "Ta", "Ta", "Ta", "Ta", "Ta", "Ta", "Ta", "Ta", "Ta", "Ta", "Ta", "Ta", "Ta", "Ta", "Ta", "Ta", "Ta", "Ta", "Ta", "Ta", "Ta", "Ta", "Ta", "Ta", "Ta", "Ta", "Ta", "Ta", "Ta", "Ta", "Ta"], "cartesian_positions_angstrom": [[-6.346, -10.957, -17.286], [-11.645, -11.865, -17.268], [-3.945, -9.247, -17.122], [-8.545, -12.736, -17.142], [-1.047, -0.556, -17.13], [-8.881, -3.169, -17.048], [-6.544, -1.452, -17.079], [-10.29, -7.533, -17.038], [-5.679, -4.052, -17.007], [-2.517, -4.922, -17.005], [-9.403, -10.127, -17.073], [-7.985, -5.795, -16.991], [-3.364, -2.315, -17.032], [-4.822, -6.652, -16.999], [-7.106, -8.379, -17.01], [-4.65, -11.36, -15.358], [-10.055, -12.272, -14.853], [-7.327, -3.573, -14.772], [-11.093, -9.722, -14.79], [-2.599, -0.175, -14.813], [-3.189, -7.093, -14.724], [-9.572, -5.376, -14.704], [-5.03, -1.864, -14.718], [-7.675, -10.598, -14.748], [-8.184, -0.852, -14.736], [-5.402, -8.834, -14.715], [-1.779, -2.73, -14.678], [-8.722, -8.04, -14.64], [-4.124, -4.467, -14.602], [-6.434, -6.228, -14.575], [-5.392, -11.533, -12.886], [-5.9, -3.973, -12.56], [-10.624, -8.094, -12.529], [-2.34, -4.668, -12.512], [-6.567, -0.459, -12.557], [-7.067, -8.803, -12.532], [-9.498, -10.666, -12.506], [-8.676, -2.5, -12.42], [-3.489, -2.03, -12.379], [-4.662, -6.71, -12.335], [-8.305, -6.224, -12.265], [-6.571, -12.426, -10.097], [-6.414, -3.645, -9.91], [-6.568, -9.433, -9.928], [-2.175, -5.004, -9.863], [-6.49, -0.698, -9.894], [-10.812, -7.932, -9.871], [-4.374, -8.683, -8.53], [-4.427, -13.005, -8.553], [-8.634, -4.33, -8.498], [-4.294, 0.008, -8.483], [-8.652, -8.68, -8.453], [-4.32, -4.327, -8.413], [-8.602, -6.497, -6.918], [-8.727, -2.15, -6.944], [-4.399, -6.526, -6.918], [-4.28, -2.147, -6.895], [-8.735, -10.846, -6.907], [-4.278, -10.85, -6.952], [-6.504, -10.84, -5.366], [-6.504, -6.504, -5.366], [-10.84, -10.84, -5.366], [-2.168, -6.504, -5.366], [-2.168, -2.168, -5.366], [-6.504, -2.168, -5.366], [-6.504, -8.672, -3.833], [-6.504, -4.336, -3.833], [-10.84, -8.672, -3.833], [-2.168, -4.336, -3.833], [-2.168, 0.0, -3.833], [-6.504, 0.0, -3.833], [0.0, 0.0, -2.3], [-4.336, -8.672, -2.3], [-4.336, 0.0, -2.3], [-8.672, -8.672, -2.3], [-8.672, -4.336, -2.3], [-4.336, -4.336, -2.3], [-4.336, -10.84, -0.766], [-4.336, -6.504, -0.766], [-8.672, -10.84, -0.766], [-8.672, -6.504, -0.766], [-8.672, -2.168, -0.766], [-4.336, -2.168, -0.766], [-6.504, -2.168, 0.766], [-10.84, -10.84, 0.766], [-2.168, -2.168, 0.766], [-6.504, -10.84, 0.766], [-6.504, -6.504, 0.766], [-2.168, -6.504, 0.766], [-6.504, 0.0, 2.3], [-10.84, -8.672, 2.3], [-2.168, 0.0, 2.3], [-6.504, -8.672, 2.3], [-6.504, -4.336, 2.3], [-2.168, -4.336, 2.3], [-4.336, -4.336, 3.833], [-4.336, 0.0, 3.833], [-8.672, -4.336, 3.833], [0.0, 0.0, 3.833], [-4.336, -8.672, 3.833], [-8.672, -8.672, 3.833], [-4.336, -2.168, 5.366], [-8.672, -10.84, 5.366], [-8.672, -2.168, 5.366], [-4.336, -10.84, 5.366], [-4.336, -6.504, 5.366], [-8.672, -6.504, 5.366], [-2.121, -6.57, 6.916], [-2.188, -2.182, 6.889], [-6.558, -6.452, 6.934], [-6.488, -2.238, 6.97], [-10.865, -10.851, 6.882], [-6.472, -10.822, 6.871], [-2.195, -4.368, 8.384], [-6.501, -8.659, 8.413], [-6.558, -12.982, 8.406], [-10.82, -13.0, 8.439], [-10.807, -8.744, 8.501], [-6.582, -4.372, 8.648], [-4.26, -5.25, 9.829], [-4.365, -12.574, 9.821], [-8.688, -12.01, 9.848], [-8.582, -9.462, 9.892], [-4.355, -8.174, 9.932], [-8.916, -3.87, 10.166], [-9.556, -5.67, 12.109], [-3.484, -6.782, 12.129], [-4.469, -11.59, 12.106], [-3.908, -3.794, 12.154], [-1.331, -2.412, 12.193], [-6.348, -6.233, 12.228], [-6.989, -12.872, 12.204], [-6.998, -2.712, 12.226], [-10.201, -12.709, 12.233], [-7.941, -9.111, 12.258], [-10.804, -9.302, 12.302], [-5.259, -8.94, 12.361], [-6.106, -10.74, 14.304], [-3.197, -2.056, 14.416], [-2.353, -4.666, 14.446], [-11.589, -11.558, 14.436], [-10.15, -7.268, 14.464], [-0.847, -0.336, 14.44], [-7.867, -5.543, 14.495], [-5.564, -3.766, 14.504], [-4.665, -6.369, 14.547], [-8.707, -2.943, 14.537], [-6.94, -8.147, 14.56], [-9.242, -9.854, 14.585], [-8.443, -12.466, 14.556], [-3.788, -8.946, 14.61], [-6.414, -1.179, 14.582], [-4.52, -11.155, 16.786], [-6.798, -12.904, 16.783], [-1.634, -2.494, 16.799], [-3.922, -4.228, 16.821], [-7.653, -10.307, 16.844], [-8.565, -7.695, 16.853], [-9.437, -5.097, 16.844], [-6.248, -5.966, 16.866], [-7.116, -3.361, 16.839], [-3.048, -6.835, 16.877], [-4.771, -1.628, 16.825], [-10.026, -12.026, 16.838], [-8.004, -0.75, 16.832], [-10.86, -9.424, 16.886], [-5.381, -8.559, 16.896], [-8.7, -2.934, 19.208], [-2.335, -4.673, 19.232], [-4.648, -6.399, 19.268], [-11.597, -11.594, 19.216], [-0.898, -0.323, 19.17], [-3.203, -2.073, 19.187], [-5.518, -3.806, 19.21], [-7.832, -5.535, 19.247], [-10.142, -7.27, 19.266], [-3.79, -8.997, 19.269], [-6.094, -10.726, 19.224], [-8.404, -12.463, 19.193], [-6.384, -1.192, 19.188], [-6.967, -8.131, 19.259], [-9.275, -9.867, 19.256], [-1.61, -2.507, 21.572], [-3.924, -4.26, 21.601], [-6.247, -5.97, 21.642], [-4.511, -11.156, 21.611], [-6.843, -12.887, 21.518], [-4.765, -1.65, 21.52], [-7.103, -3.365, 21.592], [-9.422, -5.116, 21.629], [-3.066, -6.843, 21.667], [-5.382, -8.561, 21.667], [-7.686, -10.289, 21.636], [-9.993, -12.035, 21.591], [-7.975, -0.757, 21.522], [-8.553, -7.708, 21.657], [-10.866, -9.429, 21.645]]}, "structure_relaxed_in_r2scan": {"lattice_angstrom": [[-8.672, 0.0, 0.0], [-4.336, -13.008, 0.0], [1.037, -2.365, 41.101]], "species": ["Ta", "Ta", "Ta", "Ta", "Ta", "Ta", "Ta", "Ta", "Ta", "Ta", "Ta", "Ta", "Ta", "Ta", "Ta", "Ga", "Ta", "Ta", "Ta", "Ta", "Ta", "Ta", "Ta", "Ta", "Ta", "Ta", "Ta", "Ta", "Ta", "Ta", "Sb", "Ga", "Ga", "Ga", "Ga", "Ga", "Sb", "Sb", "Sb", "Sb", "Sb", "Sb", "Sb", "Sb", "Sb", "Sb", "Sb", "Ga", "Ga", "Ga", "Ga", "Ga", "Ga", "Sb", "Sb", "Sb", "Sb", "Sb", "Sb", "Ga", "Ga", "Ga", "Ga", "Ga", "Ga", "Sb", "Sb", "Sb", "Sb", "Sb", "Sb", "Ga", "Ga", "Ga", "Ga", "Ga", "Ga", "Sb", "Sb", "Sb", "Sb", "Sb", "Sb", "Ga", "Ga", "Ga", "Ga", "Ga", "Ga", "Sb", "Sb", "Sb", "Sb", "Sb", "Sb", "Ga", "Ga", "Ga", "Ga", "Ga", "Ga", "Sb", "Sb", "Sb", "Sb", "Sb", "Sb", "Ga", "Ga", "Ga", "Ga", "Ga", "Ga", "Sb", "Sb", "Sb", "Sb", "Sb", "Sb", "Ga", "Ga", "Ga", "Ga", "Ga", "Ga", "Sb", "Ta", "Ga", "Sb", "Ga", "Sb", "Sb", "Sb", "Sb", "Ga", "Sb", "Ga", "Ta", "Ta", "Ta", "Ta", "Ta", "Ta", "Ta", "Ta", "Ta", "Ta", "Ta", "Ta", "Ta", "Ta", "Ta", "Ta", "Ta", "Ta", "Ta", "Ta", "Ta", "Ta", "Ta", "Ta", "Ta", "Ta", "Ta", "Ta", "Ta", "Ta", "Ta", "Ta", "Ta", "Ta", "Ta", "Ta", "Ta", "Ta", "Ta", "Ta", "Ta", "Ta", "Ta", "Ta", "Ta", "Ta", "Ta", "Ta", "Ta", "Ta", "Ta", "Ta", "Ta", "Ta", "Ta", "Ta", "Ta", "Ta", "Ta", "Ta"], "cartesian_positions_angstrom": [[-6.335, -10.972, -17.301], [-11.64, -11.886, -17.324], [-3.936, -9.258, -17.138], [-8.558, -12.741, -17.149], [-1.06, -0.57, -17.148], [-8.888, -3.176, -17.087], [-6.557, -1.474, -17.119], [-10.304, -7.529, -17.075], [-5.689, -4.061, -17.04], [-2.522, -4.909, -17.045], [-9.403, -10.129, -17.129], [-7.994, -5.802, -17.051], [-3.379, -2.315, -17.073], [-4.825, -6.658, -17.037], [-7.101, -8.385, -17.049], [-4.585, -11.383, -15.352], [-10.092, -12.301, -14.836], [-7.345, -3.62, -14.742], [-11.035, -9.702, -14.813], [-2.601, -0.175, -14.756], [-3.177, -7.095, -14.721], [-9.607, -5.367, -14.717], [-5.095, -1.897, -14.754], [-7.686, -10.59, -14.77], [-8.219, -0.924, -14.75], [-5.384, -8.837, -14.699], [-1.812, -2.739, -14.695], [-8.694, -8.022, -14.648], [-4.135, -4.472, -14.588], [-6.425, -6.24, -14.623], [-5.403, -11.461, -12.911], [-5.954, -4.016, -12.525], [-10.68, -8.175, -12.537], [-2.313, -4.663, -12.516], [-6.552, -0.518, -12.57], [-7.101, -8.807, -12.54], [-9.482, -10.696, -12.522], [-8.698, -2.503, -12.431], [-3.543, -2.043, -12.427], [-4.685, -6.684, -12.358], [-8.276, -6.191, -12.336], [-6.579, -12.388, -10.057], [-6.388, -3.639, -9.888], [-6.577, -9.397, -9.944], [-2.18, -4.996, -9.868], [-6.485, -0.688, -9.887], [-10.809, -7.931, -9.883], [-4.371, -8.678, -8.523], [-4.444, -13.006, -8.528], [-8.627, -4.323, -8.497], [-4.279, 0.006, -8.45], [-8.66, -8.67, -8.433], [-4.309, -4.327, -8.378], [-8.604, -6.486, -6.914], [-8.728, -2.153, -6.932], [-4.396, -6.532, -6.907], [-4.278, -2.146, -6.876], [-8.74, -10.841, -6.895], [-4.278, -10.848, -6.942], [-6.504, -10.84, -5.366], [-6.504, -6.504, -5.366], [-10.84, -10.84, -5.366], [-2.168, -6.504, -5.366], [-2.168, -2.168, -5.366], [-6.504, -2.168, -5.366], [-6.504, -8.672, -3.833], [-6.504, -4.336, -3.833], [-10.84, -8.672, -3.833], [-2.168, -4.336, -3.833], [-2.168, 0.0, -3.833], [-6.504, 0.0, -3.833], [0.0, 0.0, -2.3], [-4.336, -8.672, -2.3], [-4.336, 0.0, -2.3], [-8.672, -8.672, -2.3], [-8.672, -4.336, -2.3], [-4.336, -4.336, -2.3], [-4.336, -10.84, -0.766], [-4.336, -6.504, -0.766], [-8.672, -10.84, -0.766], [-8.672, -6.504, -0.766], [-8.672, -2.168, -0.766], [-4.336, -2.168, -0.766], [-6.504, -2.168, 0.766], [-10.84, -10.84, 0.766], [-2.168, -2.168, 0.766], [-6.504, -10.84, 0.766], [-6.504, -6.504, 0.766], [-2.168, -6.504, 0.766], [-6.504, 0.0, 2.3], [-10.84, -8.672, 2.3], [-2.168, 0.0, 2.3], [-6.504, -8.672, 2.3], [-6.504, -4.336, 2.3], [-2.168, -4.336, 2.3], [-4.336, -4.336, 3.833], [-4.336, 0.0, 3.833], [-8.672, -4.336, 3.833], [0.0, 0.0, 3.833], [-4.336, -8.672, 3.833], [-8.672, -8.672, 3.833], [-4.336, -2.168, 5.366], [-8.672, -10.84, 5.366], [-8.672, -2.168, 5.366], [-4.336, -10.84, 5.366], [-4.336, -6.504, 5.366], [-8.672, -6.504, 5.366], [-2.131, -6.573, 6.888], [-2.185, -2.14, 6.89], [-6.553, -6.432, 6.934], [-6.499, -2.249, 6.975], [-10.867, -10.83, 6.878], [-6.466, -10.838, 6.875], [-2.279, -4.362, 8.33], [-6.459, -8.652, 8.386], [-6.56, -12.967, 8.462], [-10.848, -12.984, 8.43], [-10.784, -8.714, 8.486], [-6.642, -4.363, 8.672], [-4.311, -5.261, 9.818], [-4.353, -12.41, 9.87], [-8.739, -11.906, 9.742], [-8.552, -9.367, 9.881], [-4.331, -8.104, 9.914], [-9.054, -3.829, 10.116], [-9.559, -5.7, 12.122], [-3.494, -6.794, 12.146], [-4.437, -11.466, 12.194], [-3.816, -3.766, 12.117], [-1.278, -2.372, 12.124], [-6.316, -6.149, 12.265], [-6.939, -12.853, 12.227], [-6.923, -2.611, 12.198], [-10.142, -12.65, 12.261], [-8.043, -8.879, 12.243], [-10.874, -9.381, 12.318], [-5.346, -8.884, 12.349], [-6.091, -10.779, 14.372], [-3.192, -2.082, 14.429], [-2.366, -4.716, 14.473], [-11.582, -11.578, 14.506], [-10.137, -7.325, 14.479], [-0.803, -0.381, 14.456], [-7.869, -5.563, 14.514], [-5.54, -3.811, 14.482], [-4.656, -6.421, 14.568], [-8.687, -2.98, 14.506], [-6.973, -8.18, 14.59], [-9.228, -9.906, 14.585], [-8.403, -12.482, 14.588], [-3.83, -8.994, 14.621], [-6.377, -1.199, 14.595], [-4.51, -11.177, 16.849], [-6.785, -12.929, 16.836], [-1.619, -2.532, 16.82], [-3.915, -4.253, 16.849], [-7.671, -10.336, 16.896], [-8.562, -7.714, 16.899], [-9.422, -5.121, 16.896], [-6.223, -6.005, 16.904], [-7.103, -3.406, 16.844], [-3.033, -6.865, 16.897], [-4.77, -1.659, 16.856], [-10.002, -12.051, 16.893], [-7.98, -0.783, 16.866], [-10.848, -9.461, 16.936], [-5.371, -8.599, 16.948], [-8.693, -2.955, 19.2], [-2.324, -4.699, 19.238], [-4.629, -6.42, 19.278], [-11.601, -11.608, 19.232], [-0.884, -0.342, 19.175], [-3.191, -2.097, 19.205], [-5.516, -3.834, 19.213], [-7.812, -5.555, 19.257], [-10.13, -7.291, 19.268], [-3.782, -9.009, 19.297], [-6.074, -10.743, 19.253], [-8.402, -12.482, 19.207], [-6.38, -1.214, 19.196], [-6.956, -8.145, 19.28], [-9.268, -9.883, 19.287], [-1.609, -2.514, 21.61], [-3.914, -4.279, 21.61], [-6.236, -5.988, 21.667], [-4.5, -11.171, 21.641], [-6.836, -12.905, 21.537], [-4.75, -1.668, 21.523], [-7.102, -3.38, 21.601], [-9.417, -5.129, 21.648], [-3.053, -6.853, 21.684], [-5.373, -8.576, 21.695], [-7.677, -10.304, 21.666], [-9.993, -12.04, 21.616], [-7.96, -0.774, 21.517], [-8.547, -7.718, 21.676], [-10.856, -9.424, 21.67]]}}], "notes_on_the_results": {"notes": ["in cell 2 the two interfaces together are rich in the semiconductor's anions, as the search could choose among a face's endings and add atoms; a real contact with fewer to draw on could have another barrier", "the search could add or remove atoms at the chemical potentials given, as if from a reservoir, and the interface energy includes what that gained; had the two crystals been their only source, with pure elements left over, the same cells would give 0.82 J/m², or less if those elements reacted in turn", "the calculated gap is 0.2 to 0.4 eV narrower than the measured one"]}, "run_times": ["structure search with the learned potential PET-MAD, 5 runs (146 to 197 atoms): 513 to 748 s each on 16 vCPUs (AMD EPYC, Intel Xeon).", "r²SCAN relaxation in our DFT code, 3 runs (146 to 157 atoms): 319 to 741 s each on 16 vCPUs (AMD EPYC, Intel Xeon).", "r²SCAN single point in our DFT code (146 atoms): 844 s on 60 vCPUs (AMD EPYC).", "r²SCAN single point in our DFT code, 3 runs (156 to 197 atoms): 296 to 383 s each on 60 vCPUs (AMD EPYC).", "r²SCAN relaxation in our DFT code (197 atoms): 235 s on 60 vCPUs (AMD EPYC)."]}